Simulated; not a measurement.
{"formula": "LiAgPdBr6", "space_group": "P-31c", "property": "band gap", "method": {"name": "HSE06, without phonons or spin–orbit coupling, but for the values that name the coupling", "program": "dft", "known_error": "In our tests on nine compounds of Pd, Pt or Ir without moments, none an oxide, fluoride or chloride, HSE06 missed the measured gap by 0.3 eV on average, either way."}, "notes": ["HSE06's band edges were sought on its k-mesh, at points where the ground state's bands lie at or near their edges, and where its own levels pointed to a narrower gap. So a place that symmetry doesn't fix is usually taken from those bands, and is only rough.", "Coordinates of k are in the reciprocal axes of the conventional cell."], "structure": {"cell": {"a": 6.556, "c": 12.067}, "sites": [["Li", "2c", "1/3", "2/3", 0.25], ["Ag", "2b", 0, 0, 0], ["Pd", "2d", "2/3", "1/3", 0.25], ["Br", "12i", 0.0187, 0.3606, 0.6297]], "relaxed_in": "r²SCAN+rVV10", "starting_structure": "a calculated one from the Alexandria database"}, "values": {"band_gap_eV": 1.2, "gap_type": "indirect", "valence_top_at": "Γ", "conduction_bottom_at": "near k = (0.37, −0.17, 0.37)", "least_direct_gap_eV": 1.33, "least_direct_gap_at": "near k = (0.46, −0.21, 0.33)", "band_gap_with_spin_orbit_eV": 1.11}, "ground_state": {"method": "r²SCAN+rVV10", "program": "dft", "energy_above_hull_meV_per_atom": 15, "band_gap_eV": 0.59, "magnetic_order": "none"}, "notes_on_the_results": {"notes": ["The gap with spin–orbit coupling is HSE06's, less the 0.09 eV that the coupling takes from the gap in r²SCAN on this structure."]}, "run_times": {"this_property": ["HSE06 single point with band energies (18 atoms, 48 k-points, bands at 6 k-points): 55 s on 16 vCPUs (Intel Xeon).", "r²SCAN single point, 2 runs (18 atoms): 11 s (32 k-points) and 15 s (108 k-points) on 4 vCPUs (Intel Xeon).", "r²SCAN single point with band energies, 3 runs (18 atoms, 75 k-points): from 6 s (bands at 43 k-points) to 7 s (bands at 21 k-points) on 16 vCPUs (AMD EPYC), summing to 20 s.", "r²SCAN+SOC single point with band energies (18 atoms, 48 k-points, with a search for the band edges over many further k-points): 17 s on 16 vCPUs (Intel Xeon).", "Together these used 26 vCPU-minutes.", "Of these, the runs added for a study of the band edges with spin–orbit coupling (methods run: r²SCAN, r²SCAN+SOC) used 12 vCPU-minutes.", "A calculation may also rest on runs that weren't added for it."]}}